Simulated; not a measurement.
{"formula": "Ba3Sb2O", "space_group": "Pbam", "property": "point defect", "of": {"defect": "S on O's site"}, "method": {"name": "r²SCAN+rVV10 supercell at one k-point, searched from several starting structures in PBEsol, relaxed in VASP, given its energies by single points in our DFT code, corrected for its size, and set against HSE06's band edges", "program": "VASP 6.6.1 for the supercells' structures, with our DFT code for their energies, our DFT code for the band edges and the permittivity, and pydefect 0.10.1 for the correction", "known_error": "This sort of defect wasn't checked systematically, but donors' levels deeper than 0.1 eV were 0.4 eV from measured ones on average, and anion vacancies' 0.6 eV; formation energies were 0.5 eV off for Schottky and Frenkel pairs, nearly all in halides, and a like calculation of neutral oxygen vacancies was 0.8 eV off. All those tests but the oxygen vacancies' had VASP's energies for the supercells, and not our DFT code's. The cells weren't relaxed again in our DFT code, which would usually change the energies only slightly."}, "notes": ["Charges from +2 to −2 were calculated, in a supercell of 48 atoms whose images lie 10.2 Å apart. There, at one mean-value k-point, away from Γ, VASP relaxed 17 defect structures with PBEsol, and then, with r²SCAN+rVV10, the best at each charge that the defect held. A relaxation stops, often at its first step in the second functional, once it is predicted to gain under 4 meV more in the first or 8 meV in the second, and that gain is counted. One that runs out of steps may have up to 50 meV left. The size correction (after Kumagai and Oba) uses a static permittivity of 15.3 to 17.3 by axis.", "An electron that might trap itself beside it wasn't sought. Only the nearest neighbours are listed, so longer bonds may be left out.", "The remaining notes are on the crystal's structure and ground state.", "Without spin–orbit coupling, a narrow gap in r²SCAN+rVV10 of a compound of Sb, Te, Hg or Tl can be too wide as well as too narrow."], "caution": "Some of these results are doubtful; see the notes after them.", "values": {"host_band_gap_eV": 0.95, "stable_charges": [0], "transition_levels": [], "formation_energy_with_fermi_level_at_valence_band_top_eV": {"0": 0.3}, "formation_energy_with_fermi_level_in_mid_gap_eV": 0.3, "growth_for_these_energies": {"favours_the_defect": "most", "chemical_potentials_from_elements_at_0_K_eV": {"S": -2.84, "O": -3.77}, "in_equilibrium_with": ["solid BaS from the Materials Project", "solid Ba₅Sb₄ from the Materials Project", "solid Ba₃Sb₄ (structure by analogy)"]}}, "structure": {"cell": {"a": 12.45, "b": 12.689, "c": 5.087}, "sites": [["Ba", "4g", 0.0289, 0.1734, 0], ["Ba", "4g", 0.1812, 0.5157, 0], ["Ba", "4h", 0.2445, 0.7391, 0.5], ["Sb", "4h", 0.0121, 0.3879, 0.5], ["Sb", "4h", 0.1121, 0.9785, 0.5], ["O", "4g", 0.2299, 0.1942, 0]], "relaxed_in": "r²SCAN+rVV10", "starting_structure": "a measured one from the Crystallography Open Database"}, "ground_state": {"method": "r²SCAN+rVV10", "program": "our DFT code", "energy_above_hull_meV_per_atom": 0, "magnetic_order": "none"}, "notes_on_the_results": {"notes": ["Aligned by the mean electrostatic potential, HSE06's valence-band top lies 0.20 eV below r²SCAN+rVV10's, and its conduction-band bottom 0.17 eV above r²SCAN+rVV10's, whose gap is 0.59 eV with the supercell's settings. These values leave out spin–orbit coupling, which narrows the ground state's gap by 0.05 eV. Unless it is said below, a deep level stays put while those edges move, so its depth changes by that edge's shift.", "The formation energies and levels are from single points in our DFT code with r²SCAN+rVV10, at the same k-point, on the structures that VASP relaxed: the perfect cell's and the defect's at charges of +2, +1 and 0. The elements' energies are our DFT code's too, as the chemical potentials are. The structures, the spins and the orbitals that decide which states count are VASP's. So are r²SCAN's own gap and band edges above.", "The defect is neutral at every Fermi level, with no level in the gap.", "At a charge of 0, it has 6 Ba at 2.92 to 3.43 Å, where O had 4 Ba at 2.52 to 2.63 Å, and lies 0.7 Å off the site.", "With the Fermi level at the valence-band top, the formation energy is 5.49 eV at a charge of +2. By these runs that charge is never stable, and in a larger cell the defect may not keep it.", "O₂ is taken as no richer than at 1000 K and 1 bar, and all else is at 0 K. The supercell's shape and volume were held, and the strain around this S reaches its images, so the formation energies may be too high or too low."]}, "run_times": {"this_property": ["Our DFT code, r²SCAN single point (24 atoms, 12 k-points): 23 s on 4 vCPUs (AMD EPYC).", "Our DFT code, r²SCAN single point (24 atoms, 72 k-points): 17 s on 16 vCPUs (AMD EPYC).", "Our DFT code, r²SCAN single point with band energies, 4 runs (24 atoms, 32 k-points): from 22 s (bands at 34 k-points) to 46 s (bands at 67 k-points) on 16 vCPUs (AMD EPYC), summing to 1.9 min.", "Our DFT code, HSE06 single point with band energies (24 atoms, 8 k-points, bands at 4 k-points): 3.8 min on 32 vCPUs (AMD EPYC).", "Our DFT code, r²SCAN single point with band energies (24 atoms, 32 k-points, bands at 4 k-points): 16 s on 16 vCPUs (AMD EPYC).", "Our DFT code, r²SCAN DFPT Γ-point phonons, permittivity and Born charges with their ground state (24 atoms, 72 k-points, further k-points of its own for the field's response): 7.5 min on 16 vCPUs (AMD EPYC).", "pydefect, finite-size charge corrections, 32 runs: 2 to 7 s each on 4 vCPUs, summing to 1.8 min.", "Our DFT code, r²SCAN+rVV10 single point, 4 runs (48 atoms, 1 k-point): from 42 s to 1.8 min (spin-polarised, charged cell) on 4 vCPUs (Intel Xeon), summing to 4.4 min.", "Our DFT code, r²SCAN+rVV10 single point with band energies (24 atoms, 32 k-points, bands at 4 k-points): 1.9 min on 4 vCPUs (Intel Xeon).", "Its runs, timed or not, include those on the perfect crystal, and any on an element, but not those behind its hull of competing phases."]}}